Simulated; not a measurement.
{"formula": "InTeBr", "space_group": "P2_1/c", "property": "orbital make-up of the electronic states", "method": {"name": "r²SCAN+rVV10, with Löwdin's projections of the states", "program": "our DFT code", "known_error": "In our tests on 61 crystals, our DFT code and VASP agreed within 0.05 eV on a centre and 1 point on a share nine times in ten, but another choice of orbitals often changes a share by 10 to 60% of itself, and typically moves a centre by 0.1 eV, or by 0.3 for an early metal's d and 0.7 for a metal's p."}, "notes": ["Our DFT code projects the states on free atoms' orbitals, made orthogonal by Löwdin's method, and our own script averages over energy, so counts and shares are approximate.", "A shell's centre is the mean energy of the middle 80% of its filled states, over all its element's atoms, and its marks are the means around their 10% and 90% points. Its count includes its share of the bonds, so a formally empty shell has one too.", "Energies are from the valence-band top, and states are counted down to −17 eV. A shell may have gaps between its marks, so its centre is a mean and needn't be a level. Weight in a distant band can pull a mark far out, and the centre too.", "The shares of the highest filled and the lowest empty state are means over any states that are degenerate with them. Those within 0.3 eV can differ, since a flatter band nearby can outweigh that state.", "The rest of the states lies in shells that aren't named, such as most elements' outer s, or in no orbital, as between the atoms.", "These states are calculated without spin–orbit coupling, which would split Br 4p, In 5p and Te 5p.", "The remaining notes are on the crystal's structure and ground state.", "The gap in r²SCAN+rVV10 is typically 20 to 30% too narrow, by our tests.", "With spin–orbit coupling a gap in r²SCAN+rVV10 is usually too narrow, so it needn't be nearer the real one than the gap without."], "structure": {"cell": {"a": 7.361, "b": 7.608, "c": 8.395, "beta": 117.54}, "sites": [["In", "4e", 0.0223, 0.2001, 0.382], ["Te", "4e", 0.2208, 0.6294, 0.9419], ["Br", "4e", 0.3168, 0.0994, 0.0828]], "relaxed_in": "r²SCAN+rVV10", "starting_structure": "a measured one from the Crystallography Open Database"}, "values": {"filled_shells": {"In 5s": {"electrons_per_atom": 1.1, "centre_eV": -5.34, "lower_mark_eV": -10.8, "upper_mark_eV": -2.9}, "In 5p": {"electrons_per_atom": 1.6, "centre_eV": null, "lower_mark_eV": null, "upper_mark_eV": -0.9}, "Te 5s": {"electrons_per_atom": 1.7, "centre_eV": -10.28, "lower_mark_eV": -11.2, "upper_mark_eV": -5.9}, "Te 5p": {"electrons_per_atom": 4.2, "centre_eV": -1.81, "lower_mark_eV": -4.6, "upper_mark_eV": -0.5}, "Br 4p": {"electrons_per_atom": 5.4, "centre_eV": -1.87, "lower_mark_eV": -3.7, "upper_mark_eV": -0.7}}, "shares_within_0.3_eV_of_the_valence_band_top_percent": {"Te 5p": 66, "Br 4p": 26, "In 5p": 5, "Te 5s": 1, "the rest": 1}, "shares_within_0.3_eV_of_the_conduction_band_bottom_percent": {"Te 5p": 39, "In 5s": 39, "In 5p": 8, "Br 4p": 7, "Te 5s": 2, "the rest": 5}, "shares_of_the_highest_filled_state_percent": {"Te 5p": 69, "Br 4p": 24, "In 5p": 4, "Te 5s": 1, "the rest": 1}, "shares_of_the_lowest_empty_state_percent": {"In 5s": 44, "Te 5p": 37, "Te 5s": 6, "Br 4p": 5, "In 5p": 3, "the rest": 5}}, "ground_state": {"method": "r²SCAN+rVV10", "program": "our DFT code", "energy_above_hull_meV_per_atom": 0, "magnetic_order": "none"}, "notes_on_the_results": {"notes": ["Part of In 5p lies far down, among the s bands, which pull its lower mark down to −12.1 eV, and can pull its centre too, which comes out at −4.26 eV, so neither is given as a value."]}, "run_times": {"this_property": ["Our DFT code, r²SCAN+rVV10 single point with density of states (12 atoms, 4×4×4 k-mesh, 576-point k-mesh for the density of states): 45 s on 16 vCPUs (AMD EPYC)."]}}